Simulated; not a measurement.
{"formula": "Mg4Te3S", "space_group": "Pmm2", "property": "band gap under pressure", "method": {"name": "r²SCAN+rVV10, from cells of slightly less and more volume with the shape and atoms relaxed, at 0 K", "program": "dft", "known_error": "In our tests of r²SCAN on nine mostly stiff crystals without moments, the gap's dE/d ln V was on average 1.0 eV from the measured one and its dE/dP 7 meV per GPa, though a soft crystal's error per GPa can be many times that."}, "notes": ["The slopes leave out spin–orbit coupling, which can change them.", "The remaining notes are on the crystal's structure and ground state.", "The gap in r²SCAN+rVV10 is typically 20 to 30% too narrow, by our tests."], "caution": "Some of these results are doubtful; see the notes after them.", "structure": {"cell": {"a": 4.413, "b": 8.891, "c": 6.171}, "sites": [["Mg", "1a", 0, 0, 0], ["Mg", "1b", 0, 0.5, 0.0623], ["Mg", "2h", 0.5, 0.2737, 0.4969], ["Te", "1c", 0.5, 0, 0.2703], ["Te", "2g", 0, 0.2645, 0.7666], ["S", "1d", 0.5, 0.5, 0.2635]], "relaxed_in": "r²SCAN+rVV10", "starting_structure": "a calculated one from the Materials Project"}, "values": {"gap_slope_with_pressure_meV_per_GPa": null, "gap_slope_with_log_volume_eV": null, "least_direct_gap_slope_with_log_volume_eV": -0.78, "hydrostatic_bulk_modulus_GPa": 42.5}, "ground_state": {"method": "r²SCAN+rVV10", "program": "dft", "energy_above_hull_meV_per_atom": 44, "band_gap_eV": 2.32, "band_gap_with_spin_orbit_eV": 2.24, "magnetic_order": "none"}, "notes_on_the_results": {"notes": ["With 2% less and more volume (steps of 0.02 in ln V), and the shape and atoms relaxed, the pressure changes by +0.88 and −0.82 GPa, which is a bulk modulus of 42.5 GPa. Each 1% of volume changes a by 0.31%, b by 0.28% and c by 0.41%.", "The r²SCAN+rVV10 gap changes by +9 meV when squeezed and by −17 meV when stretched. Those make no single slope. The squeezed side alone gives a dE/d ln V of −0.44 eV and the stretched side −0.85, and neither counts as a result.", "The least direct gap changes by +12 meV when squeezed and by −20 meV when stretched, so its dE/d ln V is −0.78 eV and its dE/dP is 18.4 meV per GPa. The two sides differ, so that slope is rough.", "A slope of under 1 eV in the volume is within the method's error, so even its sign is unsure.", "The remaining notes are on the crystal's structure and ground state.", "Another structure of this formula, one from Alexandria in space group Pmn2_1, lies 15 meV per atom below the crystal."]}, "run_times": {"this_property": ["r²SCAN+rVV10 relaxation in a fixed cell, 8 runs (8 atoms, 144 k-points): from 6 s (1 step) to 18 s (4 steps) on 16 vCPUs (AMD EPYC), summing to 84 s.", "r²SCAN+rVV10 single point with band energies, 3 runs (8 atoms, 36 k-points, bands at 37 k-points): 14 s each on 4 vCPUs (AMD EPYC), summing to 42 s.", "Together these used 25 vCPU-minutes."]}}